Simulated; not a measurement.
{"property": "hyperfine couplings of a paramagnetic defect, as ESR and ENDOR would see them", "host": "anatase TiO₂", "formula": "TiO2", "defect": "Co on a site of Ti", "symbol": "Co_Ti", "charge": -1, "spin_S": "2", "method": "Every coupling is calculated by DFT, and not measured, in the plane-wave PAW program VASP 6.6.1 (a patched build), with the tensors as in Szász, Hornos, Marsman and Gali (Phys. Rev. B 88, 075202). Each is under its method's name: the screened hybrid HSE06; DD-PBE0, an unscreened hybrid with a share of 1/ε∞ = 0.166 of exact exchange (with ε∞ from r²SCAN in our DFT code); the meta-GGA r²SCAN; or the GGA PBEsol. With less exact exchange a trapped carrier tends to spread further. The cell has 162 sites, on r²SCAN's lattice from our DFT code, with the Γ point alone, a cutoff of 400 eV and the PAW files Co_pv, O and Ti_sv. The starting structure and the spin came from an earlier search over sites, shapes and spins, in r²SCAN and HSE06 in our DFT code. HSE06 relaxed it at that spin, aiming at forces under 0.05 eV/Å. Each method was then made self-consistent at that one structure and spin, from HSE06's orbitals. The contact term includes VASP's perturbative term for the core's polarisation at Co, O and Ti, which VASP finds with a GGA's potential in every method. No zero-field splitting is given, since this method can't give one for spins on heavier atoms or on separate anions. The calculation is scalar-relativistic, with no spin–orbit coupling, and so has no g shift and no orbital term. It has no vibrations either. Nuclear spins, moments and abundances are from EasySpin's table, after Stone (IAEA INDC(NDS)-0658 and 0650).", "lab_check": "For transition-metal guests' own nuclei, the method missed its check against 28 measured couplings: HSE06's median error in a coupling's size was 39%, with 8 within 30%. DD-PBE0's was 39%, r²SCAN's 51% and PBEsol's 48%. Even the 16 d³ and d⁵ ions of V to Fe, which have little orbital moment, were all too small in size in HSE06, by 30 to 57%. The 5 d⁷ and d⁸ ions of Co, Ni and Cu, whose orbital term is left out, were all too large, by 15 to 216%. For nuclei other than transition-metal guests' own, the method passed its check against 73 measured couplings of 45 centres: HSE06's median error in a coupling's size was 7%, with 65 within 30%. DD-PBE0's was 7%, r²SCAN's 10% and PBEsol's 19%. HSE06's median error in 16 measured quadrupole couplings' sizes was 8%, and 58 of 71 centres had the point group of their source's model. Signs weren't checked, and many of the measured values were read from abstracts or from others' tables. Another 8 measured centres have no finished calculation.", "known_error": "In tests in HSE06 on a few centres, the largest coupling of the atom with the most spin changed by up to 7% in a cell twice as large (5 centres, in SiC, AlN, Si₃N₄ and HfO₂), by up to 3% with a higher cutoff and finer grids (9 centres), and by under 1% when relaxed further (10). In the first two of those tests, weaker couplings changed by up to 11% and 6%. All of those were at the Γ point. For five more centres in smaller cells of InGaZnO₄, In₂O₃ and ZnO, three of them at a mean-value point, the higher cutoff and finer grids changed none by over 4%. In narrower gaps the spin reaches further, and the errors are larger: for Se⁺ in Si, in PBEsol, 512 sites on a mesh changed the nearest Si's coupling by about 20%, and a weaker one by over a factor of two. Each PAW file was tested on a few small radicals or free ions, against all-electron X2C in PySCF in the same functional, with the coupling's operator by our own code. Each isotope below has VASP's error in a for the worst test with s-like spin, and for the worst with pure p or d spin, whose a comes from polarisation alone, where there was such a test. Those errors are percentages of the all-electron HSE06 value, and a positive one lies on the side away from zero. With p or d spin, much of r²SCAN's and PBEsol's difference from HSE06 in a is this error in the core's treatment, so b and the atoms' spins compare the functionals more fairly. The field gradients weren't tested in that way. Quadrupole couplings of B, Zn, Ga, Ge and In may be somewhat off. Searching 47 defects again, with three times the random moves, found a state that was over 0.1 eV lower at 5 of their 154 stable charges (3%), all in oxides.", "definitions": "Couplings are for H = S·A·I, with the state's whole spin S, and include the sign of the isotope's magnetic moment. The isotropic part a is the contact term. The axial part b is half of the dipolar principal value of largest size, so an axial tensor has a + 2b along its axis and a − b across it. At g = 2, 28.0 MHz splits a line by 1 mT. Vzz is the electric field gradient's principal value of largest size, and η is |Vxx − Vyy|/|Vzz|. In the methods other than HSE06, b and Vzz are from the principal values whose axes lie nearest to HSE06's. An atom's spin is the net spin, in electrons, of all the space that is nearer to it than to any other atom, so a vacancy's is shared among its neighbours. The parts by angular momentum are those within its PAW sphere, which misses much of a diffuse orbital and can take in some of a neighbour's. Places are in Å from the defect's middle. They and the axes are in the Cartesian frame of the primitive cell below. A small v is a vacancy.", "notes": ["Spin lies in the d shell of Co. Except in high-spin d⁵ and octahedral d³, the missing orbital term can change its couplings by up to a factor of three, or even their sign."], "structure_in_HSE06": {"in_words": "One Co lies on a 6-fold site of Ti, with 6 O at 1.88 to 2.09 Å.", "atoms_as_element_x_y_z_spin": ["Co 0.00 0.00 0.00 3.21", "O 1.82 0.00 0.47 0.17", "O -0.08 0.00 -1.95 0.17", "O -0.09 1.94 -0.40 0.08", "O -0.09 -1.95 -0.40 0.08", "O -1.96 0.00 0.47 0.08", "O -0.06 0.00 2.09 0.09"]}, "spin_on_all_atoms_by_element": {"HSE06": {"Co": 3.21, "O": 0.71, "Ti": 0.07}, "DD-PBE0": {"Co": 3.13, "O": 0.78, "Ti": 0.1}, "r²SCAN": {"Co": 3.07, "O": 0.83, "Ti": 0.1}, "PBEsol": {"Co": 2.9, "O": 0.94, "Ti": 0.16}}, "isotopes": {"⁵⁹Co": {"I": "7/2", "γ/2π_MHz/T": 10.077, "Q_barn": 0.42, "natural_abundance_percent": 100.0, "tests_on_radicals": {"with pure d spin": {"all_electron_a_in_HSE06_MHz": -307, "VASP's_error_percent": {"HSE06": 6, "r²SCAN": 34, "PBEsol": 7}}}}, "¹⁷O": {"I": "5/2", "γ/2π_MHz/T": -5.774, "Q_barn": -0.0256, "natural_abundance_percent": 0.038, "tests_on_radicals": {"with s-like spin": {"all_electron_a_in_HSE06_MHz": -275, "VASP's_error_percent": {"HSE06": 3, "r²SCAN": 15, "PBEsol": 6}}, "with pure p spin": {"all_electron_a_in_HSE06_MHz": -58.8, "VASP's_error_percent": {"HSE06": 5, "r²SCAN": 69, "PBEsol": 19}}, "VASP's_error_in_b_in_HSE06_percent": 2}}, "⁴⁷Ti": {"I": "5/2", "γ/2π_MHz/T": -2.404, "Q_barn": 0.302, "natural_abundance_percent": 7.44, "tests_on_radicals": {"with pure d spin": {"all_electron_a_in_HSE06_MHz": 54.8, "VASP's_error_percent": {"HSE06": 21, "r²SCAN": -7}}, "with s-like spin": {"all_electron_a_in_HSE06_MHz": -40.1, "VASP's_error_percent": {"HSE06": -18, "r²SCAN": 28, "PBEsol": -20}}, "VASP's_error_in_b_in_HSE06_percent": 6}}}, "about_the_shells": "No symmetry was imposed on the runs. The approximate point group has those of the crystal's operations that keep the nearby atoms within 0.07 Å (0.2 Å in a flexible network, if its bonds match), and the main spins and their couplings within 15%, in HSE06 or on a mesh if one was run. Spins and tensors are averaged over it, since the supercell and its k-point often have less symmetry than the defect. Where they split like nuclei by more than that, the group found is too low. A shell is the nuclei of one element that lie about as far from the defect's middle and whose principal values match within about 5% of the largest, by symmetry or by chance. Its values are their mean, and its place, neighbours and axis are those of one of them. Only the defect's own atoms, those with the most spin and the most strongly coupled are given, and none that lies nearly as close to the defect's image in the next cell. The values are for one frozen structure, whose spin can be gathered on fewer atoms than ESR finds. A real centre that hops or tunnels between like distortions shows their average, and one on another of the host's sites may differ.", "approximate_point_group": "Cs", "shells": [{"nucleus": "⁵⁹Co", "count": 1, "role": "the defect's own and the one with the most spin in HSE06", "place_Å": "0.00 0.00 0.00", "neighbours": "6 O at 1.88 to 2.09 Å", "spin_on_each_atom": {"HSE06": 3.211, "DD-PBE0": 3.127, "r²SCAN": 3.067, "PBEsol": 2.9}, "spin_in_its_sphere_in_HSE06": {"s": 0.001, "p": 0.011, "d": 3.168}, "isotropic_a_MHz": {"HSE06": -165, "DD-PBE0": -153, "r²SCAN": -137, "PBEsol": -123}, "core's_part_of_a_in_HSE06_MHz": -208, "axial_b_MHz": {"HSE06": 47.9, "DD-PBE0": 45.9, "r²SCAN": 42.1, "PBEsol": 40.6}, "principal_values_in_HSE06_MHz": [-214, -211, -68.7], "axis_of_b_in_HSE06": "0.83 0.00 0.56", "quadrupole_coupling_eQVzz/h_MHz": {"HSE06": 211, "DD-PBE0": 200, "r²SCAN": 180, "PBEsol": 171}, "η_in_HSE06": 0.03}, {"nucleus": "¹⁷O", "count": 1, "place_Å": "1.82 0.00 0.47", "from_the_nearest_atom_with_the_most_spin_Å": 1.88, "neighbours": "1 Co at 1.88 Å and 2 Ti at 1.92 to 1.97 Å", "spin_on_each_atom": {"HSE06": 0.172, "DD-PBE0": 0.186, "r²SCAN": 0.196, "PBEsol": 0.213}, "spin_in_its_sphere_in_HSE06": {"s": 0.01, "p": 0.142}, "isotropic_a_MHz": {"HSE06": -20.0, "DD-PBE0": -19.3, "r²SCAN": -22.0, "PBEsol": -18.0}, "core's_part_of_a_in_HSE06_MHz": 5.83, "axial_b_MHz": {"HSE06": -3.33, "DD-PBE0": -3.19, "r²SCAN": -3.27, "PBEsol": -2.56}, "principal_values_in_HSE06_MHz": [-26.6, -18.3, -15.0], "axis_of_b_in_HSE06": "0.98 0.00 0.21", "quadrupole_coupling_eQVzz/h_MHz": {"HSE06": -2.31, "DD-PBE0": -2.23, "r²SCAN": -2.15, "PBEsol": -1.96}, "η_in_HSE06": 0.25}, {"nucleus": "¹⁷O", "count": 2, "place_Å": "-0.09 -1.95 -0.40", "from_the_nearest_atom_with_the_most_spin_Å": 1.99, "neighbours": "2 Ti at 1.86 to 1.94 Å and 1 Co at 1.99 Å", "spin_on_each_atom": {"HSE06": 0.083, "DD-PBE0": 0.088, "r²SCAN": 0.092, "PBEsol": 0.102}, "spin_in_its_sphere_in_HSE06": {"s": 0.008, "p": 0.07}, "isotropic_a_MHz": {"HSE06": -17.2, "DD-PBE0": -17.0, "r²SCAN": -18.1, "PBEsol": -16.9}, "core's_part_of_a_in_HSE06_MHz": 2.73, "axial_b_MHz": {"HSE06": -2.93, "DD-PBE0": -2.92, "r²SCAN": -2.88, "PBEsol": -2.82}, "principal_values_in_HSE06_MHz": [-23.0, -15.6, -12.9], "axis_of_b_in_HSE06": "0.00 0.97 0.24", "quadrupole_coupling_eQVzz/h_MHz": {"HSE06": -1.78, "DD-PBE0": -1.79, "r²SCAN": -1.68, "PBEsol": -1.83}, "η_in_HSE06": 0.35}, {"nucleus": "¹⁷O", "count": 1, "place_Å": "-0.08 0.00 -1.95", "from_the_nearest_atom_with_the_most_spin_Å": 1.96, "neighbours": "2 Ti at 1.92 to 1.93 Å and 1 Co at 1.96 Å", "spin_on_each_atom": {"HSE06": 0.167, "DD-PBE0": 0.18, "r²SCAN": 0.191, "PBEsol": 0.21}, "spin_in_its_sphere_in_HSE06": {"s": 0.008, "p": 0.141}, "isotropic_a_MHz": {"HSE06": -15.0, "DD-PBE0": -14.4, "r²SCAN": -17.2, "PBEsol": -13.5}, "core's_part_of_a_in_HSE06_MHz": 5.87, "axial_b_MHz": {"HSE06": -3.98, "DD-PBE0": -3.87, "r²SCAN": -3.92, "PBEsol": -3.37}, "principal_values_in_HSE06_MHz": [-22.9, -14.7, -7.3], "quadrupole_coupling_eQVzz/h_MHz": {"HSE06": 1.49, "DD-PBE0": 1.23, "r²SCAN": 1.06, "PBEsol": 0.58}, "η_in_HSE06": 0.22}, {"nucleus": "¹⁷O", "count": 1, "place_Å": "-1.96 0.00 0.47", "from_the_nearest_atom_with_the_most_spin_Å": 2.02, "neighbours": "2 Ti at 1.87 to 1.94 Å and 1 Co at 2.02 Å", "spin_on_each_atom": {"HSE06": 0.082, "DD-PBE0": 0.088, "r²SCAN": 0.092, "PBEsol": 0.101}, "spin_in_its_sphere_in_HSE06": {"s": 0.008, "p": 0.069}, "isotropic_a_MHz": {"HSE06": -16.4, "DD-PBE0": -16.3, "r²SCAN": -17.5, "PBEsol": -16.1}, "core's_part_of_a_in_HSE06_MHz": 2.7, "axial_b_MHz": {"HSE06": -3.1, "DD-PBE0": -3.15, "r²SCAN": -3.17, "PBEsol": -3.1}, "principal_values_in_HSE06_MHz": [-22.6, -13.4, -13.2], "axis_of_b_in_HSE06": "0.97 0.00 -0.23", "quadrupole_coupling_eQVzz/h_MHz": {"HSE06": -1.95, "DD-PBE0": -1.96, "r²SCAN": -1.87, "PBEsol": -1.98}, "η_in_HSE06": 0.43}, {"nucleus": "¹⁷O", "count": 1, "place_Å": "-0.06 0.00 2.09", "from_the_nearest_atom_with_the_most_spin_Å": 2.09, "neighbours": "2 Ti at 1.87 to 1.88 Å and 1 Co at 2.09 Å", "spin_on_each_atom": {"HSE06": 0.091, "DD-PBE0": 0.095, "r²SCAN": 0.1, "PBEsol": 0.106}, "spin_in_its_sphere_in_HSE06": {"s": 0.006, "p": 0.078}, "isotropic_a_MHz": {"HSE06": -11.6, "DD-PBE0": -11.4, "r²SCAN": -13.0, "PBEsol": -11.1}, "core's_part_of_a_in_HSE06_MHz": 3.2, "axial_b_MHz": {"HSE06": -4.03, "DD-PBE0": -4.03, "r²SCAN": -4.0, "PBEsol": -3.73}, "principal_values_in_HSE06_MHz": [-19.7, -7.99, -7.25], "axis_of_b_in_HSE06": "-0.04 0.00 1.00", "quadrupole_coupling_eQVzz/h_MHz": {"HSE06": 1.91, "DD-PBE0": 1.77, "r²SCAN": 1.58, "PBEsol": 1.34}, "η_in_HSE06": 0.11}, {"nucleus": "⁴⁷Ti", "count": 1, "place_Å": "3.70 0.00 0.05", "from_the_nearest_atom_with_the_most_spin_Å": 3.7, "neighbours": "6 O at 1.92 to 1.99 Å", "spin_on_each_atom": {"HSE06": 0.02, "DD-PBE0": 0.023, "r²SCAN": 0.026, "PBEsol": 0.033}, "spin_in_its_sphere_in_HSE06": {"s": 0.001, "p": 0.003, "d": 0.019}, "isotropic_a_MHz": {"HSE06": -1.1, "DD-PBE0": -1.15, "r²SCAN": -1.42, "PBEsol": -1.03}, "core's_part_of_a_in_HSE06_MHz": 0.27, "axial_b_MHz": {"HSE06": -0.31, "DD-PBE0": -0.33, "r²SCAN": -0.36, "PBEsol": -0.4}, "principal_values_in_HSE06_MHz": [-1.72, -0.86, -0.73], "axis_of_b_in_HSE06": "0.99 0.00 -0.16", "quadrupole_coupling_eQVzz/h_MHz": {"HSE06": -3.22, "DD-PBE0": -2.95, "r²SCAN": -2.8, "PBEsol": -2.61}, "η_in_HSE06": 0.82}, {"nucleus": "⁴⁷Ti", "count": 1, "place_Å": "-3.78 0.00 0.05", "from_the_nearest_atom_with_the_most_spin_Å": 3.78, "neighbours": "6 O at 1.87 to 2.00 Å", "spin_on_each_atom": {"HSE06": 0.017, "DD-PBE0": 0.019, "r²SCAN": 0.021, "PBEsol": 0.026}, "spin_in_its_sphere_in_HSE06": {"s": 0.001, "p": 0.002, "d": 0.017}, "isotropic_a_MHz": {"HSE06": -0.88, "DD-PBE0": -0.94, "r²SCAN": -1.22, "PBEsol": -0.93}, "core's_part_of_a_in_HSE06_MHz": 0.24, "axial_b_MHz": {"HSE06": -0.22, "DD-PBE0": -0.24, "r²SCAN": -0.25, "PBEsol": -0.3}, "principal_values_in_HSE06_MHz": [-1.33, -0.73, -0.58], "axis_of_b_in_HSE06": "0.98 0.00 0.19", "quadrupole_coupling_eQVzz/h_MHz": {"HSE06": -10.4, "DD-PBE0": -10.3, "r²SCAN": -10.1, "PBEsol": -10.2}, "η_in_HSE06": 0.5}], "agreement_between_methods": {"about": "Each is against HSE06. The overlap is 1 − Σ|s − s′|/Σ(|s| + |s′|) over all atoms, and is 1 where their spins are the same. The counts and the mean are over the shells above that have a principal value of 5 MHz or more in HSE06, and the mean is of the changes' sizes, in the principal value whose axis lies nearest to that of HSE06's largest.", "DD-PBE0": {"overlap_of_the_atoms'_spins": 0.98, "shells_with_the_same_sign_of_a": "6 of 6", "same_strongest_shell": true, "mean_change_in_the_largest_principal_value_percent": 3}, "r²SCAN": {"overlap_of_the_atoms'_spins": 0.96, "shells_with_the_same_sign_of_a": "6 of 6", "same_strongest_shell": true, "mean_change_in_the_largest_principal_value_percent": 8}, "PBEsol": {"overlap_of_the_atoms'_spins": 0.92, "shells_with_the_same_sign_of_a": "6 of 6", "same_strongest_shell": true, "mean_change_in_the_largest_principal_value_percent": 10}}, "host_crystal": {"space_group": "I4_1/amd", "primitive_cell_Å": ["-3.7775 0.0000 0.0000", "0.0000 -3.7775 0.0000", "1.8888 1.8888 4.7904"], "supercell_matrix": [[2, -1, 2], [1, -2, -2], [4, 1, 1]], "nearest_image_Å": 12.8}, "run_times": ["a rough start in PBEsol or PBEsol+U, an HSE06 relaxation, and the couplings in HSE06 and then in the three other methods, in VASP (162 atoms): 10,790 s on 16 vCPUs (Intel Xeon)."]}